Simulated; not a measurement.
{"formula": "Hf2Al3", "space_group": "Fdd2", "property": "surface energy and work function", "of": {"face": "(0 1 0)", "terminations": ["half a plane of Hf, with Al at 0.73 Å beneath it as cut", "half a plane of Hf, with Al at 0.85 Å beneath it as cut"]}, "method": {"name": "r²SCAN on a slab", "program": "dft", "known_error": "In our r²SCAN tests, work functions were 0.2 eV too low on average and up to 0.7 (37 faces of 16 crystals), and five elements' mean surface energies within 21% of measurement; compounds' are untested."}, "notes": ["The surface stress is rough: in our test on one face of a metal, it went from 0.8 to 1.9 N/m with the mesh and the thickness.", "The cut leaves half of one plane on each side, and a face that ends in a whole plane can have very different values.", "The slab's two sides differ, so its energy and stress are their means, and any pair of numbers is in the order of the terminations.", "The slab is bare and stoichiometric. A learned potential (PET-OMat) chose its cut and starting positions, from which r²SCAN relaxed it, with its middle held. A reconstruction may have been missed, and no other thickness was tried.", "The values leave out spin–orbit coupling."], "structure": {"cell": {"a": 9.491, "b": 13.766, "c": 5.496}, "sites": [["Hf", "16b", 0.0665, 0.1971, 0], ["Al", "8a", 0, 0, 0.1347], ["Al", "16b", 0.068, 0.1147, 0.5084]], "relaxed_in": "r²SCAN", "starting_structure": "a calculated one from the Materials Project", "slab": {"atoms": 40, "thickness_A": 13.8, "surface_cell": {"a": 5.5, "b": 9.49, "gamma": 90.0}}}, "values": {"mean_surface_energy_J_per_m2": 2.14, "work_function_eV": [4.07, 3.84], "mean_tensile_surface_stress_averaged_over_directions_N_per_m": 1.6, "outer_atoms_move_out_from_slab_middle_A": [{"Hf": -0.34}, {"Hf": -0.24}]}, "ground_state": {"method": "r²SCAN", "program": "dft", "energy_above_hull_meV_per_atom": 20, "magnetic_order": "none"}, "notes_on_the_results": {"notes": ["The cut breaks 28.8 Hf–Al (2.83 to 3.16 Å), 7.7 Al–Al (2.63 to 2.67 Å) and 7.7 Hf–Hf (3.36 to 3.38 Å) bonds per nm², for the two new faces together.", "Another cut of this face gives 2.2 J/m², as the mean of its two sides.", "Another cut of this face gives 2.2 J/m²."]}, "run_times": {"this_property": ["The learned potential PET-OMat, first guess at the structure, which DFT may not use (10 atoms): 9 s on 4 vCPUs (AMD EPYC).", "The learned potential PET-OMat, screening and relaxations of candidate slabs, 4 runs (at most 112 atoms): from 46 s (1 face) to 3.5 min (12 faces) on 16 vCPUs (Intel Xeon), summing to 6.6 min.", "r²SCAN relaxation in a fixed cell, 6 runs (cell with vacuum): from 55 s (20 atoms, 49 k-points, 5 steps) to 2.4 min (40 atoms, 28 k-points, 6 steps) on 16 vCPUs (AMD EPYC), summing to 11 min.", "r²SCAN single point, 11 runs: from 18 s (10 atoms, 10×10×10 k-mesh) to 2.1 min (30 atoms, 80 k-points, cell with vacuum) on 16 vCPUs (AMD EPYC), summing to 14 min.", "Together these used 8.3 vCPU-hours.", "These runs were for 6 cuts of its faces together."]}}